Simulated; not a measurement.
{"formula": "Nb3SCl7", "space_group": "P3m1", "property": "orbital make-up of the electronic states", "method": {"name": "r²SCAN+rVV10, with Löwdin's projections of the states", "program": "our DFT code", "known_error": "In our tests on 61 crystals, our DFT code and VASP agreed within 0.05 eV on a centre and 1 point on a share nine times in ten, but another choice of orbitals often changes a share by 10 to 60% of itself, and typically moves a centre by 0.1 eV, or by 0.3 for an early metal's d and 0.7 for a metal's p."}, "notes": ["Our DFT code projects the states on free atoms' orbitals, made orthogonal by Löwdin's method, and our own script averages over energy, so counts and shares are approximate.", "A shell's centre is the mean energy of the middle 80% of its filled states, over all its element's atoms, and its marks are the means around their 10% and 90% points. Its count includes its share of the bonds, so a formally empty shell has one too.", "Energies are from the valence-band top, and states are counted down to −17 eV. A shell may have gaps between its marks, so its centre is a mean and needn't be a level. Weight in a distant band can pull a mark far out, and the centre too.", "The shares of the highest filled and the lowest empty state are means over any states that are degenerate with them. Those within 0.3 eV can differ, since a flatter band nearby can outweigh that state.", "The rest of the states lies in shells that aren't named, such as most elements' outer s, or in no orbital, as between the atoms. Most metals' empty p shells aren't projected on, so their neighbours' counts and shares take in part of that weight."], "caution": "The crystal's structure or ground state is in some doubt; see the notes after the results.", "values": {"filled_shells": {"Nb 4d": {"electrons_per_atom": 3.9, "centre_eV": null, "lower_mark_eV": null, "upper_mark_eV": -0.1}, "S 3p": {"electrons_per_atom": 4.3, "centre_eV": -3.01, "lower_mark_eV": -4.9, "upper_mark_eV": -1.4}, "Cl 3p": {"electrons_per_atom": 5.3, "centre_eV": -4.14, "lower_mark_eV": -5.7, "upper_mark_eV": -2.5}}, "shares_within_0.3_eV_of_the_valence_band_top_percent": {"Nb 4d": 82, "Cl 3p": 11, "S 3p": 5, "the rest": 3}, "shares_within_0.3_eV_of_the_conduction_band_bottom_percent": {"Nb 4d": 71, "Cl 3p": 23, "S 3p": 2, "the rest": 4}, "shares_of_the_highest_filled_state_percent": {"Nb 4d": 79, "Cl 3p": 14, "S 3p": 4, "the rest": 3}, "shares_of_the_lowest_empty_state_percent": {"Nb 4d": 72, "Cl 3p": 22, "S 3p": 1, "the rest": 5}}, "structure": {"cell": {"a": 6.803, "c": 6.062}, "sites": [["Nb", "3d", 0.1387, 0.8613, 0], ["S", "1a", 0, 0, 0.2866], ["Cl", "1b", "1/3", "2/3", 0.7767], ["Cl", "3d", 0.5006, 0.4994, 0.2219], ["Cl", "3d", 0.8314, 0.1686, 0.742]], "relaxed_in": "r²SCAN+rVV10", "starting_structure": "a calculated one, made by putting other elements into a structure from the Materials Project or the Crystallography Open Database and relaxing it with the learned potential PET-OMat"}, "ground_state": {"method": "r²SCAN+rVV10", "program": "our DFT code", "energy_above_hull_meV_per_atom": 0, "magnetic_order": "none"}, "notes_on_the_results": {"notes": ["Part of Nb 4d lies far down, among the s bands, which pull its lower mark down to −9.2 eV, and can pull its centre too, which comes out at −2.85 eV, so neither is given as a value.", "The remaining notes are on the crystal's structure and ground state.", "At its size, the gap in r²SCAN+rVV10 is typically 20 to 40% too narrow, by our tests, and can be under half the real one."]}, "run_times": {"this_property": ["Our DFT code, r²SCAN+rVV10 single point with density of states (11 atoms, 100 k-points, 900-point k-mesh for the density of states): 37 s on 16 vCPUs (Intel Xeon)."]}}